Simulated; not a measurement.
{"material": "La₀.₅Bi₀.₅InO₃/Ba₀.₅Pb₀.₅ZrO₃ on Ba₀.₅Pb₀.₅ZrO₃(001)", "family": "junctions of perovskite oxides", "design": {"substrate": "Ba0.5Pb0.5ZrO3", "face": "001", "first": "La0.5Bi0.5InO3", "second": "Ba0.5Pb0.5ZrO3"}, "junction": "La₀.₅Bi₀.₅InO₃/Ba₀.₅Pb₀.₅ZrO₃ on Ba₀.₅Pb₀.₅ZrO₃(001)", "structure": "perovskite", "substrate": "Ba₀.₅Pb₀.₅ZrO₃", "face": "(001)", "method": {"program": "dft", "version": "0.2.0 for most permittivities and relaxations of superlattices", "settings": "PAW at 520 eV. Each layer is relaxed in r²SCAN as a strained bulk crystal. Its band edges are those of a dielectric-dependent hybrid, which is PBE0 with its share of exact exchange set once to the inverse of the layer's electronic permittivity in r²SCAN. r²SCAN adds the shifts from a finer k-mesh and from spin–orbit coupling. The potentials at the atoms of an r²SCAN superlattice line up the two layers, whose middles are held while the interfaces relax, and the barriers are the mean of its two interfaces'."}, "check_against_measurements": {"summary": "The barrier for holes was compared with five measured junctions (Schafranek et al., 2011; Treske et al., 2015; Baniecki et al., 2017; Kim et al., 2019; Hoffmann et al., 2026), which are too few for a verdict. Two of the five are photoemission values that their authors think 0.3 and 0.4 eV too small, and two more junctions were left out since laboratories disagree. Its mean error was 0.58 eV in a value, more than the measured values' mean size of 0.34 eV, and 0.43 eV in a change between two junctions, which beats predicting no change (0.73 eV) only through one of the five. Two barriers calculated as 1.1 eV were measured as 0.16 and 0.30 eV, and one calculated as −0.54 eV as 0.15 eV. HSE06, which hadn't been chosen beforehand, did better on the same five, with 0.37 eV in a value and 0.16 eV in a change. The barrier for electrons did worse than predicting no change, with a mean error of 1.2 eV on six junctions, whose values were derived from valence offsets and gaps, or from tunnelling fits that their authors call underestimates (Kim et al., 2017 and 2019; Cho et al., 2021). Alloys and the gaps are unchecked.", "properties": {"barrier for holes": {"bar": "missed, with too few cases, an error in a change of 0.43 eV, against a bar of 0.35 and 0.73 for predicting no change, and an error in a value of 0.58 eV, against a bar of 0.17", "least_change_taken_as_resolved": "0.75 eV"}}, "failed": {"barrier for electrons": "an error in a change of 0.83 eV, against a bar of 0.13 and 0.27 for predicting no change"}}, "warnings": "An alloy is one small ordered cell, the interfaces are undoped, and the atoms don't vibrate. Whether a layer could be grown, or would relax its strain, separate or take another structure, is untested. Each bulk layer keeps a centre of inversion, so a ferroelectric is calculated unpolarised. The superlattice's free planes can polarise. In five junctions with a titanate, barring their moves in the plane changed the r²SCAN line-up by up to 0.05 eV. Relaxed in the DFT code's r²SCAN, eleven alloys' lattice constants lay from 0.1% below to 0.8% above the interpolated ones, so an alloy's strains can be out by that much. Two B cations in equal amounts are in rock-salt order, whose gap may be far from a random alloy's. The layers share an AO plane at one interface and a BO₂ plane at the other, and the barriers are the mean of the two. Those planes leave no charge even where the cations' valences differ, so any electron gas is left out.", "definitions": "The barrier for electrons is the second layer's conduction edge less the first's, and that for holes is the first's valence edge less the second's. Of the four methods, the last is the result, and the only one that the check against measurements speaks of. The substrate only sets the lattice in the plane. Strain is positive under tension, against a lattice that in an alloy is interpolated linearly between calculated ones.", "barriers_from_the_first_layer_into_the_second_eV": {"r²SCAN": {"electrons": -0.232, "holes": 0.254}, "HSE06": {"electrons": -0.157, "holes": 0.202}, "dielectric-dependent hybrid": {"electrons": -0.148, "holes": 0.21}, "that hybrid with spin–orbit coupling": {"electrons": 0.234, "holes": 0.202}}, "calculated_alignment": "straddling (type I)", "layers": [{"material": "La₀.₅Bi₀.₅InO₃", "is_an_ordered_model_of_an_alloy": true, "strains_along_the_cell_vectors_in_the_plane_percent": [1.39, 1.39], "principal_strains_in_the_plane_percent": [1.39, 1.39], "strain_along_the_growth_percent": -1.22, "mean_bonds_A": {"In–O": 2.189}, "mean_B_O_B_angles_degrees": {"in the plane": 142.8, "across the plane": 139.2}, "electronic_permittivity_r2scan": 5.16, "share_of_exact_exchange": 0.194, "orbitals_of_the_edges_r2scan": {"valence": {"O 2p": 0.838, "La 5d": 0.011, "Bi 6s": 0.125, "Bi 6p": 0.006}, "conduction": {"O 2s": 0.15, "O 2p": 0.178, "In 5s": 0.369, "In 5p": 0.02, "La 6s": 0.071, "La 5d": 0.016, "La 4f": 0.007, "Bi 6s": 0.032, "Bi 6p": 0.151}}, "gap_eV": {"r²SCAN": 3.469, "HSE06": 4.193, "dielectric-dependent hybrid": 4.461, "that hybrid with spin–orbit coupling": 3.952}, "structure_before_relaxing_A": {"symbols": ["O", "O", "O", "O", "O", "O", "O", "O", "O", "O", "O", "O", "In", "In", "In", "In", "La", "Bi", "La", "Bi"], "cell": [[5.896, 0.0, 0.0], [0.0, 5.896, 0.0], [0.0, 0.0, 8.156023]], "positions": [[1.3266, 1.6214, -0.203892], [4.2746, 1.3266, 0.203892], [1.6214, 4.5694, -0.203892], [4.5694, 4.2746, 0.203892], [0.294812, 0.0, 2.039006], [2.653188, 2.948, 2.039006], [1.3266, 1.6214, 4.281904], [4.2746, 1.3266, 3.87412], [1.6214, 4.5694, 4.281904], [4.5694, 4.2746, 3.87412], [-0.294812, 0.0, 6.117017], [3.242812, 2.948, 6.117017], [0.0, 0.0, 0.0], [2.948, 2.948, 0.0], [0.0, 0.0, 4.078012], [2.948, 2.948, 4.078012], [2.948, 0.0, 2.039006], [0.0, 2.948, 2.039006], [2.948, 0.0, 6.117017], [0.0, 2.948, 6.117017]]}, "structure_after_relaxing_A": {"symbols": ["O", "O", "O", "O", "O", "O", "O", "O", "O", "O", "O", "O", "In", "In", "In", "In", "La", "Bi", "La", "Bi"], "cell": [[5.896, 0.0, 0.0], [0.0, 5.896, 0.0], [0.0, 0.0, 8.124075]], "positions": [[1.120305, 1.820438, 7.583299], [4.01865, 1.107543, 0.393677], [1.87735, 4.788457, 7.730398], [4.775695, 4.075562, 0.540776], [0.64964, 0.261683, 2.031019], [2.17673, 3.197374, 2.031019], [1.120305, 1.820438, 4.602814], [4.01865, 1.107543, 3.66836], [1.87735, 4.788457, 4.455715], [4.775695, 4.075562, 3.521262], [5.24636, -0.261683, 6.093057], [3.71927, 2.698626, 6.093057], [0.0, 0.0, -0.0], [2.948, 2.948, -0.0], [0.0, 0.0, 4.062038], [2.948, 2.948, 4.062038], [2.97248, -0.268882, 2.031019], [-0.067332, 2.747837, 2.031019], [2.92352, 0.268882, 6.093057], [0.067332, 3.148163, 6.093057]]}}, {"material": "Ba₀.₅Pb₀.₅ZrO₃", "is_an_ordered_model_of_an_alloy": true, "strains_along_the_cell_vectors_in_the_plane_percent": [0.0, 0.0], "principal_strains_in_the_plane_percent": [0.0, 0.0], "strain_along_the_growth_percent": 0.57, "mean_bonds_A": {"Zr–O": 2.106}, "mean_B_O_B_angles_degrees": {"in the plane": 166.5, "across the plane": 163.1}, "electronic_permittivity_r2scan": 5.12, "share_of_exact_exchange": 0.195, "orbitals_of_the_edges_r2scan": {"valence": {"O 2p": 0.791, "Pb 6s": 0.2}, "conduction": {"O 2s": 0.007, "O 2p": 0.02, "Zr 4d": 0.905, "Pb 6p": 0.067}}, "gap_eV": {"r²SCAN": 3.491, "HSE06": 4.238, "dielectric-dependent hybrid": 4.523, "that hybrid with spin–orbit coupling": 4.388}, "structure_before_relaxing_A": {"symbols": ["O", "O", "O", "O", "O", "O", "O", "O", "O", "O", "O", "O", "Zr", "Zr", "Zr", "Zr", "Ba", "Pb", "Ba", "Pb"], "cell": [[5.896, 0.0, 0.0], [0.0, 5.896, 0.0], [0.0, 0.0, 8.339]], "positions": [[1.3266, 1.6214, -0.208455], [4.2746, 1.3266, 0.208455], [1.6214, 4.5694, -0.208455], [4.5694, 4.2746, 0.208455], [0.294828, 0.0, 2.08475], [2.653172, 2.948, 2.08475], [1.3266, 1.6214, 4.377955], [4.2746, 1.3266, 3.961045], [1.6214, 4.5694, 4.377955], [4.5694, 4.2746, 3.961045], [-0.294828, 0.0, 6.25425], [3.242828, 2.948, 6.25425], [0.0, 0.0, 0.0], [2.948, 2.948, 0.0], [0.0, 0.0, 4.1695], [2.948, 2.948, 4.1695], [2.948, 0.0, 2.08475], [0.0, 2.948, 2.08475], [2.948, 0.0, 6.25425], [0.0, 2.948, 6.25425]]}, "structure_after_relaxing_A": {"symbols": ["O", "O", "O", "O", "O", "O", "O", "O", "O", "O", "O", "O", "Zr", "Zr", "Zr", "Zr", "Ba", "Pb", "Ba", "Pb"], "cell": [[5.896, 0.0, 0.0], [0.0, 5.896, 0.0], [0.0, 0.0, 8.386213]], "positions": [[1.345693, 1.602285, 8.161794], [4.277226, 1.329272, -0.000574], [1.618774, 4.566728, 8.386787], [4.550307, 4.293715, 0.22442], [0.148348, 0.273035, 2.096553], [2.67568, 2.798966, 2.096553], [1.345693, 1.602285, 4.417526], [4.277226, 1.329272, 4.19368], [1.618774, 4.566728, 4.192533], [4.550307, 4.293715, 3.968687], [5.747652, -0.273035, 6.28966], [3.22032, 3.097034, 6.28966], [0.0, 0.0, 0.0], [2.948, 2.948, 0.0], [0.0, 0.0, 4.193107], [2.948, 2.948, 4.193107], [2.993153, -0.044964, 2.096553], [0.171545, 2.777278, 2.096553], [2.902847, 0.044964, 6.28966], [-0.171545, 3.118722, 6.28966]]}}], "superlattice": {"thicknesses_A": {"Ba₀.₅Pb₀.₅ZrO₃": 23.1, "La₀.₅Bi₀.₅InO₃": 26.4}, "atoms_held": [1, 3, 6, 8, 11, 14, 17, 20, 23, 26, 29, 31, 34, 36, 39, 42, 45, 48, 51, 53, 56, 59, 63, 66, 70, 73, 76, 79, 82, 85, 89, 92, 95, 98, 102, 105, 108, 111, 115, 118], "structure_before_relaxing_A": {"symbols": ["O", "O", "O", "O", "O", "O", "O", "O", "O", "O", "O", "O", "O", "O", "O", "O", "O", "O", "O", "O", "O", "O", "O", "O", "O", "O", "O", "O", "O", "O", "O", "O", "O", "Zr", "Zr", "Zr", "Zr", "Zr", "Zr", "Zr", "Zr", "Zr", "Zr", "Zr", "Ba", "Ba", "Ba", "Pb", "Pb", "Pb", "Ba", "Ba", "Pb", "Pb", "Pb", "O", "O", "O", "O", "O", "O", "O", "O", "O", "O", "O", "O", "O", "O", "O", "O", "O", "O", "O", "O", "O", "O", "O", "O", "O", "O", "O", "O", "O", "O", "O", "O", "O", "O", "O", "O", "O", "O", "O", "In", "In", "In", "In", "In", "In", "In", "In", "In", "In", "In", "In", "In", "La", "La", "La", "Bi", "Bi", "Bi", "La", "La", "La", "La", "Bi", "Bi", "Bi"], "cell": [[5.896, 0.0, 0.0], [0.0, 5.896, 0.0], [0.0, 0.0, 49.465329]], "positions": [[1.345693, 1.602285, 49.24091], [1.345693, 1.602285, 8.161794], [1.345693, 1.602285, 16.548007], [4.277226, 1.329272, 8.385639], [4.277226, 1.329272, 16.771852], [1.618774, 4.566728, 0.000574], [1.618774, 4.566728, 8.386787], [1.618774, 4.566728, 16.773], [4.550307, 4.293715, 8.610633], [4.550307, 4.293715, 16.996846], [0.148348, 0.273035, 2.096553], [0.148348, 0.273035, 10.482766], [0.148348, 0.273035, 18.868979], [2.67568, 2.798966, 2.096553], [2.67568, 2.798966, 10.482766], [2.67568, 2.798966, 18.868979], [1.345693, 1.602285, 4.417526], [1.345693, 1.602285, 12.803739], [1.345693, 1.602285, 21.189952], [4.277226, 1.329272, 4.19368], [4.277226, 1.329272, 12.579893], [4.277226, 1.329272, 20.966106], [1.618774, 4.566728, 4.192533], [1.618774, 4.566728, 12.578746], [1.618774, 4.566728, 20.964959], [4.550307, 4.293715, 3.968687], [4.550307, 4.293715, 12.3549], [4.550307, 4.293715, 20.741113], [5.747652, 5.622965, 6.28966], [5.747652, 5.622965, 14.675873], [3.22032, 3.097034, 6.28966], [3.22032, 3.097034, 14.675873], [3.22032, 3.097034, 23.062086], [-0.0, -0.0, -0.0], [-0.0, -0.0, 8.386213], [-0.0, -0.0, 16.772426], [2.948, 2.948, 8.386213], [2.948, 2.948, 16.772426], [-0.0, -0.0, 4.193107], [-0.0, -0.0, 12.57932], [-0.0, -0.0, 20.965533], [2.948, 2.948, 4.193107], [2.948, 2.948, 12.57932], [2.948, 2.948, 20.965533], [2.993153, 5.851036, 2.096553], [2.993153, 5.851036, 10.482766], [2.993153, 5.851036, 18.868979], [0.171545, 2.777278, 2.096553], [0.171545, 2.777278, 10.482766], [0.171545, 2.777278, 18.868979], [2.902847, 0.044964, 6.28966], [2.902847, 0.044964, 14.675873], [5.724455, 3.118722, 6.28966], [5.724455, 3.118722, 14.675873], [5.724455, 3.118722, 23.062086], [1.120305, 1.820438, 24.552328], [1.120305, 1.820438, 32.676403], [1.120305, 1.820438, 40.800478], [4.01865, 1.107543, 25.486781], [4.01865, 1.107543, 33.610856], [4.01865, 1.107543, 41.734931], [4.01865, 1.107543, 0.393677], [1.87735, 4.788457, 24.699427], [1.87735, 4.788457, 32.823502], [1.87735, 4.788457, 40.947577], [4.775695, 4.075562, 25.63388], [4.775695, 4.075562, 33.757955], [4.775695, 4.075562, 41.88203], [4.775695, 4.075562, 0.540776], [0.64964, 0.261683, 27.124123], [0.64964, 0.261683, 35.248198], [0.64964, 0.261683, 43.372273], [2.17673, 3.197374, 27.124123], [2.17673, 3.197374, 35.248198], [2.17673, 3.197374, 43.372273], [1.120305, 1.820438, 29.695918], [1.120305, 1.820438, 37.819993], [1.120305, 1.820438, 45.944068], [4.01865, 1.107543, 28.761464], [4.01865, 1.107543, 36.885539], [4.01865, 1.107543, 45.009614], [1.87735, 4.788457, 29.548819], [1.87735, 4.788457, 37.672894], [1.87735, 4.788457, 45.796969], [4.775695, 4.075562, 28.614366], [4.775695, 4.075562, 36.738441], [4.775695, 4.075562, 44.862516], [5.24636, 5.634317, 23.062086], [5.24636, 5.634317, 31.186161], [5.24636, 5.634317, 39.310236], [5.24636, 5.634317, 47.434311], [3.71927, 2.698626, 31.186161], [3.71927, 2.698626, 39.310236], [3.71927, 2.698626, 47.434311], [-0.0, 0.0, 25.093104], [-0.0, 0.0, 33.217179], [-0.0, 0.0, 41.341254], [2.948, 2.948, 25.093104], [2.948, 2.948, 33.217179], [2.948, 2.948, 41.341254], [2.948, 2.948, -0.0], [-0.0, 0.0, 29.155142], [-0.0, 0.0, 37.279217], [-0.0, 0.0, 45.403292], [2.948, 2.948, 29.155142], [2.948, 2.948, 37.279217], [2.948, 2.948, 45.403292], [2.97248, 5.627118, 27.124123], [2.97248, 5.627118, 35.248198], [2.97248, 5.627118, 43.372273], [5.828668, 2.747837, 27.124123], [5.828668, 2.747837, 35.248198], [5.828668, 2.747837, 43.372273], [2.92352, 0.268882, 23.062086], [2.92352, 0.268882, 31.186161], [2.92352, 0.268882, 39.310236], [2.92352, 0.268882, 47.434311], [0.067332, 3.148163, 31.186161], [0.067332, 3.148163, 39.310236], [0.067332, 3.148163, 47.434311]]}, "structure_after_relaxing_A": {"symbols": ["O", "O", "O", "O", "O", "O", "O", "O", "O", "O", "O", "O", "O", "O", "O", "O", "O", "O", "O", "O", "O", "O", "O", "O", "O", "O", "O", "O", "O", "O", "O", "O", "O", "Zr", "Zr", "Zr", "Zr", "Zr", "Zr", "Zr", "Zr", "Zr", "Zr", "Zr", "Ba", "Ba", "Ba", "Pb", "Pb", "Pb", "Ba", "Ba", "Pb", "Pb", "Pb", "O", "O", "O", "O", "O", "O", "O", "O", "O", "O", "O", "O", "O", "O", "O", "O", "O", "O", "O", "O", "O", "O", "O", "O", "O", "O", "O", "O", "O", "O", "O", "O", "O", "O", "O", "O", "O", "O", "O", "In", "In", "In", "In", "In", "In", "In", "In", "In", "In", "In", "In", "In", "La", "La", "La", "Bi", "Bi", "Bi", "La", "La", "La", "La", "Bi", "Bi", "Bi"], "cell": [[5.896, 0.0, 0.0], [0.0, 5.896, 0.0], [0.0, 0.0, 49.465329]], "positions": [[1.238738, 1.641124, 49.051882], [1.345693, 1.602285, 8.161794], [1.459057, 1.469638, 16.559977], [4.277226, 1.329272, 8.385639], [4.32652, 1.352735, 16.808995], [1.756104, 4.727538, -0.378408], [1.618774, 4.566728, 8.386787], [1.547346, 4.47391, 16.667603], [4.550307, 4.293715, 8.610633], [4.529646, 4.29476, 17.007772], [0.206369, -0.174652, 2.082339], [0.148348, 0.273035, 10.482766], [0.229397, -0.154263, 18.87423], [2.702859, 2.969765, 2.115378], [2.67568, 2.798966, 10.482766], [2.758314, 2.913993, 18.877812], [1.488806, 1.422191, 4.378634], [1.345693, 1.602285, 12.803739], [1.433911, 1.531177, 21.288744], [4.337637, 1.355299, 4.131506], [4.277226, 1.329272, 12.579893], [4.267126, 1.28263, 20.796939], [1.509955, 4.43707, 4.330798], [1.618774, 4.566728, 12.578746], [1.72863, 4.637855, 21.286092], [4.512491, 4.306629, 3.9818], [4.550307, 4.293715, 12.3549], [4.601489, 4.2572, 20.6334], [5.702055, 5.626649, 6.290514], [5.747652, 5.622965, 14.675873], [3.251281, 3.077463, 6.289697], [3.22032, 3.097034, 14.675873], [3.439337, 2.776419, 22.990635], [-0.018782, 0.060846, 0.001754], [0.0, 0.0, 8.386213], [0.002825, 0.053592, 16.770878], [2.948, 2.948, 8.386213], [2.888401, 2.95305, 16.786928], [-0.003128, 0.043726, 4.210004], [0.0, 0.0, 12.57932], [-0.0213, 0.061016, 21.000836], [2.900598, 2.941665, 4.17217], [2.948, 2.948, 12.57932], [2.962495, 2.995475, 20.971978], [2.934839, 5.87109, 2.137696], [2.993153, 5.851036, 10.482766], [2.941168, 5.915381, 18.861599], [-0.038514, 3.212454, 2.181241], [0.171545, 2.777278, 10.482766], [-0.143716, 3.267706, 18.810599], [2.909194, 0.034877, 6.300915], [2.902847, 0.044964, 14.675873], [5.697789, 3.172148, 6.287626], [5.724455, 3.118722, 14.675873], [5.915499, 3.100082, 23.104518], [1.230007, 1.704679, 24.588565], [1.120305, 1.820438, 32.676403], [1.124681, 1.819792, 40.785691], [4.049047, 1.084031, 25.406277], [4.01865, 1.107543, 33.610856], [4.019409, 1.116551, 41.743722], [4.145774, 1.08063, 0.121139], [1.900699, 4.796402, 24.706294], [1.87735, 4.788457, 32.823502], [1.874954, 4.785224, 40.938192], [4.812347, 4.037301, 25.548251], [4.775695, 4.075562, 33.757955], [4.765588, 4.089377, 41.909151], [4.876487, 4.027518, 0.191114], [0.645914, 0.250376, 27.137276], [0.64964, 0.261683, 35.248198], [0.664174, 0.261076, 43.349479], [2.181614, 3.204902, 27.116113], [2.17673, 3.197374, 35.248198], [2.172677, 3.203668, 43.368101], [1.117508, 1.822398, 29.691603], [1.120305, 1.820438, 37.819993], [1.19218, 1.755362, 45.994703], [4.013038, 1.111305, 28.734513], [4.01865, 1.107543, 36.885539], [4.041003, 1.098439, 45.046791], [1.873733, 4.78341, 29.552915], [1.87735, 4.788457, 37.672894], [1.897579, 4.804054, 45.768202], [4.765566, 4.082759, 28.567898], [4.775695, 4.075562, 36.738441], [4.803507, 4.066552, 44.910128], [5.347939, 5.749867, 22.99347], [5.241372, 5.637785, 31.181245], [5.24636, 5.634317, 39.310236], [5.336982, 5.563468, 47.437341], [3.721809, 2.697061, 31.179757], [3.71927, 2.698626, 39.310236], [3.663368, 2.775946, 47.415355], [0.030979, -0.013752, 25.087306], [0.0, 0.0, 33.217179], [0.001844, 0.00858, 41.336595], [2.929969, 2.935109, 25.076034], [2.948, 2.948, 33.217179], [2.94372, 2.950393, 41.340323], [2.967108, 2.96877, 0.010394], [-0.00666, -0.004966, 29.152426], [0.0, 0.0, 37.279217], [0.036343, 0.027418, 45.377943], [2.952717, 2.953722, 29.146579], [2.948, 2.948, 37.279217], [2.907407, 2.93951, 45.399021], [2.968698, 5.639933, 27.087194], [2.97248, 5.627118, 35.248198], [2.981714, 5.632026, 43.386738], [5.841507, 2.740583, 27.103449], [5.828668, 2.747837, 35.248198], [5.816593, 2.770172, 43.390783], [2.92177, 0.269732, 23.07449], [2.918962, 0.268901, 31.179018], [2.92352, 0.268882, 39.310236], [2.894308, 0.288035, 47.40626], [0.074919, 3.14284, 31.185748], [0.067332, 3.148163, 39.310236], [-0.062875, 3.26089, 47.542421]]}}, "run_times": ["r²SCAN relaxation of a strained layer in the DFT code, 4 runs (20 atoms): 39 to 204 s each on 16 vCPUs (AMD EPYC, Intel Xeon).", "r²SCAN bands and permittivity of a strained layer in the DFT code, 2 runs (20 atoms): 88 to 125 s each on 16 vCPUs (AMD EPYC, Intel Xeon).", "r²SCAN, HSE06, dielectric-dependent hybrid and spin–orbit levels of a strained layer in the DFT code, 2 runs (20 atoms): 255 to 283 s each on 16 vCPUs (AMD EPYC, Intel Xeon).", "r²SCAN relaxation of the superlattice (120 atoms): 863 s on 16 vCPUs (Intel Xeon)."]}